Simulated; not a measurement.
{"material": "amorphous SiO₂/largely crystalline HfO₂ with an oxide layer of 75% La and 25% Tl", "family": "dipole layers between amorphous silica and largely crystalline hafnia", "design": {"dopant": "Tl", "codopant": "La", "share": 75}, "added_cations_1e14_per_cm2": {"La": 5.44, "Tl": 1.81}, "method": "Learned potentials made this structure. NEP89 quenched the two films, and PET-MAD relaxed them, and then, with every mass set to 25 u, melted the middle of the stack at 5000 K, held it at 3200 K for 4.5 ps, cooled it to 1400 K in 9 ps and then to 100 K, and relaxed it. r²SCAN at 500 eV (PAW, Γ point, dipole correction) then relaxed it for up to 12 steps, towards 0.12 eV/Å. Atoms tagged 0 stayed where the potentials put them, and those tagged 2 moved as one body. The undoped stacks' and crystalline oxides' values were calculated beforehand in the DFT code, with the same PAW files. A threshold shift is the vacuum step of a blank, which is the same stack with a layer of HfO₂, less this stack's.", "check_against_measurements": "This method missed its check: for six elements, differences between mean shifts were 0.32 V off, where 0.25 was allowed and predicting no change gives 0.44. That supports a large change's direction, and not its size. The other quantities are unchecked. No measured shift was compared for Tl.", "limits": "There is no silicon channel, gate metal or fixed charge, and the layer was put at the interface by hand. The potentials have no explicit long-range electrostatics. PET-MAD's energies favour large dipoles more than r²SCAN's do, so it probably exaggerates differences between layers. The slab's free faces can set its gap. The melt's height is fixed by an assumed volume for each oxide, which the added thickness mostly repeats.", "note": "This is one small glass. Its step scatters from glass to glass by 0.6 to 1.2 V, depending on the layer, so only the mean of many is a prediction. A state's shares are as the DFT code divides it among the atoms, and another division would give other shares.", "zero_of_the_shifts": "The blank only adds HfO₂ to HfO₂, which should shift nothing, yet its vacuum step lies 0.26 ± 0.05 V from that of the stack with no layer, for an unknown cause. So the zero of these shifts is unsure by about that much, and those from the blank were mostly more negative than the measured ones.", "threshold_shift_of_all_cells_V": {"mean": -0.825, "standard_error": 0.069, "cells": 127, "mean_from_the_stack_with_no_layer": -0.556}, "r2SCAN": {"vacuum_step_hafnia_less_silica_eV": -0.661, "slab_gap_eV": 4.263, "highest_filled_state_shares": {"O": 0.95, "Si": 0.0, "Hf": 0.04, "La": 0.01, "Tl": 0.01}, "lowest_empty_state_shares": {"O": 0.42, "Si": 0.01, "Hf": 0.32, "La": 0.25, "Tl": 0.01}, "threshold_shift_V": -0.932, "largest_force_left_eV_per_angstrom": 0.115, "dopants": {"La": {"effective_coordination_number": 5.08, "oxygen_bond_angstrom": 2.411, "share_of_its_oxygens_on_Si": 0.46, "share_of_its_oxygens_on_Hf": 0.71}, "Tl": {"effective_coordination_number": 3.52, "oxygen_bond_angstrom": 2.757, "share_of_its_oxygens_on_Si": 0.83, "share_of_its_oxygens_on_Hf": 0.33}}, "Si_O_Si_bridges": 39, "oxygens_on_one_Si": 18, "O_O_bonds": 0}, "structure_from_the_learned_potentials": {"cell_angstrom": [10.5, 10.5, 30.0], "elements": "O O O Si O O Si O O Si Si Si O O Si Si O Si O Si O Si Si Si O O Si O Si O O O Si Si O O Si O O Si O O Si O O O O O O O O O O Si O Si Si O O Si O O O O O O O O Si O O O O O O O Hf Hf Hf Hf Hf Hf O Hf O Hf O O O O Hf O Hf O O O Hf O O Hf O O O O O O Hf Hf O O O O Hf Hf O O O O O O O O O O Hf O O O O O Hf Hf Hf Hf O Hf O Hf O O O O O Hf O La La O La O Tl O O La O O O La O Tl O La", "tags": "100100001000001110111101111100100010100001000010111100110001100001110101211222212111111212221122221122111111212121212111212221212211222212121221111111111111111111", "positions_angstrom": [[4.161, 7.091, 15.501], [1.394, 6.51, 7.723], [8.62, 4.161, 5.466], [9.378, 8.961, 15.603], [8.257, 10.079, 9.005], [5.277, 7.773, 5.938], [3.845, 8.242, 6.506], [9.301, 0.424, 6.904], [5.584, 8.717, 9.972], [4.896, 7.31, 9.216], [1.675, 0.043, 9.091], [8.517, 4.153, 8.594], [9.757, 8.275, 7.637], [2.667, 0.768, 8.054], [7.152, 9.267, 10.101], [6.79, 1.606, 11.383], [8.023, 2.187, 12.208], [6.628, 7.547, 6.791], [4.385, 6.271, 10.303], [2.177, 0.385, 12.199], [3.94, 2.19, 10.092], [1.357, 9.672, 17.402], [4.367, 3.67, 6.508], [6.168, 2.086, 16.054], [7.992, 7.908, 10.52], [9.442, 6.331, 12.061], [8.983, 6.593, 10.554], [7.102, 2.063, 17.448], [2.022, 5.938, 6.341], [6.277, 7.185, 8.358], [7.004, 10.486, 11.191], [3.202, 4.806, 6.374], [3.911, 0.792, 7.044], [8.727, 9.536, 7.555], [6.505, 2.375, 9.929], [3.847, 7.892, 8.109], [3.115, 6.45, 14.413], [3.892, 2.138, 6.086], [4.679, 3.568, 8.098], [0.535, 7.675, 8.444], [0.061, 2.708, 6.635], [5.399, 1.942, 12.239], [7.195, 4.681, 6.136], [7.486, 8.92, 6.724], [1.434, 8.998, 8.688], [0.747, 5.16, 5.624], [8.296, 7.818, 15.958], [3.81, 9.864, 6.263], [10.387, 7.11, 9.827], [9.646, 9.06, 14.022], [7.16, 3.102, 15.262], [3.938, 4.172, 11.78], [7.202, 4.192, 7.674], [10.064, 4.243, 6.285], [2.307, 3.632, 17.576], [3.523, 5.744, 11.634], [5.148, 2.332, 9.026], [7.341, 6.294, 6.075], [0.371, 0.977, 8.89], [4.008, 2.572, 11.656], [2.249, 10.469, 10.6], [2.702, 7.331, 5.751], [9.688, 4.899, 7.737], [8.979, 2.593, 8.71], [5.714, 4.137, 5.658], [1.982, 6.091, 11.533], [4.071, 6.359, 13.054], [8.406, 5.172, 9.892], [9.943, 1.676, 7.759], [4.662, 2.619, 16.397], [5.21, 1.019, 8.04], [3.082, 9.911, 13.115], [9.99, 0.81, 24.534], [4.989, 6.686, 18.552], [9.999, 3.747, 16.665], [1.241, 3.203, 22.518], [2.993, 4.62, 23.0], [1.24, 1.958, 24.106], [8.246, 7.202, 24.109], [8.371, 5.642, 20.176], [6.492, 4.621, 22.999], [8.257, 2.156, 20.521], [3.229, 4.368, 20.901], [8.342, 8.96, 20.258], [8.53, 8.836, 18.259], [7.224, 7.246, 17.625], [8.209, 0.485, 19.386], [8.252, 8.452, 22.527], [8.668, 5.826, 18.195], [1.242, 5.731, 22.719], [9.993, 9.866, 23.012], [1.244, 8.452, 22.526], [1.129, 0.507, 20.092], [6.713, 5.416, 16.685], [9.996, 8.498, 24.489], [2.992, 8.5, 24.482], [8.242, 1.955, 24.104], [2.99, 3.253, 24.474], [2.94, 6.947, 20.349], [3.025, 1.741, 17.505], [9.991, 3.251, 24.48], [4.741, 0.482, 22.715], [10.345, 1.965, 20.419], [2.903, 9.896, 16.898], [6.53, 9.631, 20.902], [2.048, 1.785, 15.723], [4.679, 5.69, 20.264], [8.13, 4.005, 17.212], [4.744, 5.735, 22.711], [1.318, 8.881, 18.819], [6.489, 3.252, 24.47], [8.196, 3.647, 19.241], [2.99, 9.868, 23.008], [1.187, 3.526, 15.566], [2.997, 6.058, 24.528], [6.5, 5.024, 20.937], [8.244, 0.478, 22.72], [9.908, 4.633, 20.97], [2.516, 1.992, 19.843], [6.342, 1.969, 20.822], [2.991, 0.812, 24.53], [8.794, 10.479, 15.995], [1.24, 0.48, 22.721], [4.739, 3.208, 22.516], [6.491, 9.869, 23.008], [0.358, 8.991, 16.362], [6.493, 6.058, 24.527], [2.645, 9.781, 20.864], [8.248, 3.203, 22.518], [8.244, 5.731, 22.716], [7.471, 10.479, 17.515], [4.563, 2.507, 20.318], [4.74, 1.958, 24.1], [4.745, 7.204, 24.106], [9.992, 6.056, 24.532], [9.993, 4.618, 23.004], [1.898, 7.462, 14.231], [1.244, 7.203, 24.11], [0.122, 3.092, 13.978], [6.494, 8.5, 24.48], [10.213, 9.716, 20.903], [4.743, 8.457, 22.524], [6.489, 0.812, 24.528], [1.224, 7.908, 20.564], [4.859, 4.012, 19.054], [0.626, 8.026, 12.506], [4.412, 5.046, 16.894], [6.061, 0.514, 15.662], [9.423, 1.16, 13.791], [7.186, 7.31, 19.786], [7.229, 4.681, 13.278], [2.709, 1.931, 12.362], [2.619, 4.99, 15.007], [4.214, 9.448, 15.054], [9.842, 7.198, 20.402], [1.1, 0.696, 18.03], [4.52, 0.991, 18.83], [4.682, 9.145, 19.625], [6.042, 9.045, 17.569], [0.428, 3.966, 11.577], [0.614, 0.217, 12.534], [1.172, 3.898, 19.801]]}, "structure_after_r2SCAN": {"cell_angstrom": [10.5, 10.5, 30.0], "elements": "O O O Si O O Si O O Si Si Si O O Si Si O Si O Si O Si Si Si O O Si O Si O O O Si Si O O Si O O Si O O Si O O O O O O O O O O Si O Si Si O O Si O O O O O O O O Si O O O O O O O Hf Hf Hf Hf Hf Hf O Hf O Hf O O O O Hf O Hf O O O Hf O O Hf O O O O O O Hf Hf O O O O Hf Hf O O O O O O O O O O Hf O O O O O Hf Hf Hf Hf O Hf O Hf O O O O O Hf O La La O La O Tl O O La O O O La O Tl O La", "tags": "100100001000001110111101111100100010100001000010111100110001100001110101211222212111111212221122221122111111212121212111212221212211222212121221111111111111111111", "positions_angstrom": [[4.108, 6.933, 15.459], [1.394, 6.51, 7.723], [8.62, 4.161, 5.466], [9.323, 8.828, 15.44], [8.257, 10.079, 9.005], [5.277, 7.773, 5.938], [3.845, 8.242, 6.506], [9.301, 0.424, 6.904], [5.58, 8.707, 9.978], [4.896, 7.31, 9.216], [1.675, 0.043, 9.091], [8.517, 4.153, 8.594], [9.757, 8.275, 7.637], [2.667, 0.768, 8.054], [7.15, 9.262, 10.1], [6.812, 1.609, 11.35], [8.073, 2.185, 12.124], [6.628, 7.547, 6.791], [4.396, 6.245, 10.274], [2.206, 0.342, 12.192], [3.95, 2.163, 10.09], [1.324, 9.474, 17.214], [4.367, 3.67, 6.508], [6.132, 1.906, 15.895], [7.994, 7.908, 10.512], [9.435, 6.296, 12.039], [8.972, 6.583, 10.545], [7.041, 1.883, 17.298], [2.022, 5.938, 6.341], [6.277, 7.185, 8.358], [6.987, 10.482, 11.181], [3.202, 4.806, 6.374], [3.911, 0.792, 7.044], [8.727, 9.536, 7.555], [6.518, 2.376, 9.901], [3.847, 7.892, 8.109], [3.073, 6.339, 14.34], [3.892, 2.138, 6.086], [4.679, 3.568, 8.098], [0.535, 7.675, 8.444], [0.061, 2.708, 6.635], [5.442, 1.952, 12.222], [7.195, 4.681, 6.136], [7.486, 8.92, 6.724], [1.434, 8.998, 8.688], [0.747, 5.16, 5.624], [8.256, 7.661, 15.772], [3.81, 9.864, 6.263], [10.374, 7.096, 9.809], [9.555, 8.99, 13.858], [7.155, 2.902, 15.108], [3.941, 4.142, 11.753], [7.202, 4.192, 7.674], [10.064, 4.243, 6.285], [2.265, 3.458, 17.415], [3.515, 5.706, 11.58], [5.148, 2.332, 9.026], [7.341, 6.294, 6.075], [0.371, 0.977, 8.89], [4.03, 2.545, 11.655], [2.254, 10.469, 10.584], [2.702, 7.331, 5.751], [9.688, 4.899, 7.737], [8.979, 2.593, 8.71], [5.714, 4.137, 5.658], [1.975, 6.035, 11.448], [4.048, 6.338, 12.993], [8.376, 5.176, 9.875], [9.943, 1.676, 7.759], [4.617, 2.424, 16.217], [5.21, 1.019, 8.04], [3.102, 9.81, 13.032], [9.95, 0.554, 24.362], [4.924, 6.488, 18.428], [9.948, 3.545, 16.485], [1.201, 2.948, 22.346], [2.953, 4.365, 22.827], [1.201, 1.702, 23.934], [8.207, 6.947, 23.937], [8.334, 5.436, 19.982], [6.453, 4.366, 22.827], [8.233, 1.981, 20.347], [3.205, 4.106, 20.739], [8.303, 8.754, 20.087], [8.486, 8.653, 18.089], [7.203, 7.056, 17.433], [8.174, 0.29, 19.245], [8.212, 8.196, 22.355], [8.638, 5.633, 17.998], [1.202, 5.475, 22.547], [9.954, 9.611, 22.84], [1.204, 8.197, 22.354], [1.087, 0.286, 19.906], [6.666, 5.235, 16.5], [9.957, 8.243, 24.316], [2.952, 8.245, 24.31], [8.202, 1.7, 23.932], [2.95, 2.998, 24.302], [2.858, 6.67, 20.199], [2.969, 1.547, 17.32], [9.951, 2.996, 24.307], [4.702, 0.227, 22.543], [10.31, 1.736, 20.241], [2.86, 9.75, 16.708], [6.484, 9.399, 20.722], [1.96, 1.642, 15.552], [4.642, 5.454, 20.11], [8.087, 3.813, 17.028], [4.704, 5.479, 22.539], [1.324, 8.642, 18.607], [6.45, 2.996, 24.298], [8.152, 3.449, 19.045], [2.95, 9.613, 22.836], [1.166, 3.406, 15.425], [2.957, 5.802, 24.355], [6.467, 4.814, 20.769], [8.204, 0.223, 22.548], [9.834, 4.371, 20.795], [2.482, 1.749, 19.641], [6.318, 1.767, 20.644], [2.952, 0.557, 24.358], [8.757, 10.332, 15.888], [1.2, 0.225, 22.549], [4.7, 2.953, 22.344], [6.452, 9.614, 22.836], [0.31, 8.805, 16.178], [6.454, 5.803, 24.354], [2.593, 9.537, 20.689], [8.208, 2.948, 22.346], [8.205, 5.476, 22.543], [7.416, 10.307, 17.386], [4.538, 2.276, 20.129], [4.701, 1.703, 23.928], [4.705, 6.949, 23.934], [9.953, 5.801, 24.36], [9.954, 4.363, 22.832], [1.859, 7.352, 14.176], [1.204, 6.948, 23.938], [0.125, 3.051, 13.804], [6.455, 8.245, 24.307], [10.19, 9.478, 20.723], [4.703, 8.201, 22.351], [6.45, 0.556, 24.356], [1.186, 7.693, 20.375], [4.828, 3.8, 18.89], [0.638, 7.99, 12.448], [4.369, 4.86, 16.758], [6.042, 0.337, 15.497], [9.402, 1.115, 13.738], [7.156, 7.101, 19.592], [7.269, 4.647, 13.206], [2.76, 1.876, 12.379], [2.594, 4.855, 14.863], [4.283, 9.253, 14.932], [9.808, 6.965, 20.223], [1.022, 0.482, 17.849], [4.497, 0.785, 18.632], [4.632, 8.905, 19.436], [6.001, 8.844, 17.384], [0.432, 3.897, 11.439], [0.648, 0.186, 12.537], [1.147, 3.681, 19.66]]}, "run_times": ["melt and quench of 2 cells with the learned potential PET-MAD, 64 runs (162 atoms): 4,202 to 8,250 s each on 4 vCPUs (AMD EPYC).", "r²SCAN relaxation, 127 runs (162 atoms): 141 to 1,299 s each on 16 vCPUs (AMD EPYC, Intel Xeon).", "HSE06 single point, 4 runs (162 atoms): 503 to 770 s each on 16 vCPUs (AMD EPYC, Intel Xeon)."]}